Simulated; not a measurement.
{"formula": "RbHCl", "space_group": "P2_1/c", "property": "spin–orbit splittings at the band edges", "method": {"name": "r²SCAN with spin–orbit coupling", "program": "dft", "known_error": "In our tests on 11 semiconductors with no atom heavier than tellurium, r²SCAN's split-off energies were typically 5% under the measured ones (in Carrier and Wei, arXiv:cond-mat/0403409), while its gaps are usually too narrow, and its spin splittings have had only one test against measurement (Sakano et al., arXiv:1205.3005)."}, "notes": ["The bands, and so the gap, were made self-consistent with spin–orbit coupling, with no atom moved.", "The crystal has an inversion, which with time reversal keeps every level twofold, so no band's spins are split.", "Coordinates of k are in the reciprocal axes of the conventional cell.", "The remaining notes are on the crystal's structure and ground state.", "The gap in r²SCAN+rVV10 is typically 20 to 30% too narrow, by our tests."], "structure": {"cell": {"a": 8.511, "b": 4.586, "c": 9.183, "beta": 88.58}, "sites": [["Rb", "4e", 0.1924, 0.2471, 0.1214], ["H", "4e", 0.4695, 0.54, 0.979], ["Cl", "4e", 0.1889, 0.7471, 0.3699]], "relaxed_in": "r²SCAN+rVV10", "starting_structure": "a calculated one from the Alexandria database"}, "values": {"r²SCAN_gap_without_the_coupling_eV": 5.99, "r²SCAN_gap_with_the_coupling_eV": 5.95, "valence_top_at": "zone-boundary point k = (0.5, 0, 0)", "conduction_bottom_at": "Γ", "valence_spin_splitting_meV": 0, "valence_spin_splitting_coefficient_α_eV_Å": 0, "conduction_spin_splitting_meV": 0, "conduction_spin_splitting_coefficient_α_eV_Å": 0}, "ground_state": {"method": "r²SCAN+rVV10", "program": "dft", "energy_above_hull_meV_per_atom": 55, "magnetic_order": "none"}, "notes_on_the_results": {"notes": ["Without the coupling, neither edge is a threefold level that lies clear of the other bands, so no split-off energy is given."]}, "run_times": {"this_property": ["r²SCAN single point, 2 runs (12 atoms): 7 s (32 k-points) and 14 s (96 k-points) on 4 vCPUs (Intel Xeon).", "r²SCAN single point with band energies (12 atoms, 32 k-points, bands at 86 k-points): 7 s on 16 vCPUs (Intel Xeon).", "r²SCAN single point with band energies (12 atoms, 32 k-points, bands at 20 k-points): 9 s on 4 vCPUs (AMD EPYC).", "r²SCAN+SOC single point with band energies (12 atoms, 32 k-points, with a search for the band edges over many further k-points): 15 s on 16 vCPUs (Intel Xeon).", "Together these used 7.9 vCPU-minutes."]}}